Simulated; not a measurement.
{"formula": "TmYH2Br4", "space_group": "P-6m2", "property": "effective masses", "method": {"name": "r²SCAN+rVV10 without spin–orbit coupling or phonons, as the bare bands' conductivity masses, averaged over each edge's carriers at 300 K", "program": "Our DFT code and BoltzTraP2 26.3.1", "known_error": "We have no test with 4f electrons in the core, and in our tests against HSE06 with spin–orbit coupling, r²SCAN's mean masses were 8% off for the electrons of 12 semiconductors and 13% off for the holes of nine, which were mostly too light."}, "notes": ["A carrier's mass is the harmonic mean over directions.", "The distance to the next band is the least at one k-point, among the states within 0.1 eV of the edge.", "Real 4f levels, which are left out, can lie within the gap, and then take the place of a band edge.", "Coordinates of k are in the reciprocal axes of the conventional cell.", "The remaining notes are on the crystal's structure and ground state.", "Tm is calculated as trivalent, with its 4f electrons held in the core, so their moment and levels are left out. Its PAW file is pslibrary's, regenerated with an added f projector that was set by agreement with VASP.", "Tm's empty 4f level may really lie below the conduction band, and narrow the gap.", "The gap in r²SCAN+rVV10 is usually too narrow, unless a real 4f level lies inside it."], "structure": {"cell": {"a": 3.777, "c": 13.974}, "sites": [["Tm", "1a", 0, 0, 0], ["Y", "1b", 0, 0, 0.5], ["H", "1c", "1/3", "2/3", 0], ["H", "1f", "2/3", "1/3", 0.5], ["Br", "2h", "1/3", "2/3", 0.3624], ["Br", "2i", "2/3", "1/3", 0.1343]], "relaxed_in": "r²SCAN+rVV10", "starting_structure": "a calculated one from the Open Quantum Materials Database"}, "values": {"electron_mass_mₑ": 1.7, "electron_masses_by_direction_mₑ": {"in the ab plane": 2.1, "along c": 1.3}, "electron_density_of_states_mass_mₑ": 5.3, "effective_density_of_conduction_states_at_300_K_per_cm3": 3.1e+20, "conduction_bottom_at": "near k = (0.15, 0.03, 0)", "distance_to_the_next_conduction_band_eV": 0.08, "hole_mass_mₑ": 1.4, "hole_masses_by_direction_mₑ": {"in the ab plane": 1.8, "along c": 0.99}, "hole_density_of_states_mass_mₑ": 1.8, "effective_density_of_valence_states_at_300_K_per_cm3": 6.3e+19, "valence_top_at": "Γ", "distance_to_the_next_valence_band_eV": 0.31}, "ground_state": {"method": "r²SCAN+rVV10", "program": "our DFT code", "energy_above_hull_meV_per_atom": 2, "magnetic_order_without_4f_moments": "none"}, "run_times": {"this_property": ["Our DFT code, r²SCAN+rVV10 single point with band energies, 2 runs (8 atoms, 72 k-points): 7 s (bands at 1 k-point) and 15 s (bands at 32 k-points) on 4 vCPUs (Intel Xeon).", "Our DFT code, r²SCAN+rVV10 single point with band energies, 4 runs (8 atoms, 72 k-points): from 4 s (bands at 110 k-points) to 22 s (bands at 320 k-points) on 16 vCPUs, summing to 49 s.", "BoltzTraP2, band interpolation and Boltzmann transport (8 atoms, 8 bands, 329 irreducible k-points): 4 s on 4 vCPUs (AMD EPYC).", "Together these used 15 vCPU-minutes."]}}